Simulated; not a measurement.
{"formula": "Ca2Ni3IrSb4", "space_group": "P-4m2", "property": "orbital make-up of the electronic states", "method": {"name": "r²SCAN, with Löwdin's projections of the states", "program": "our DFT code", "known_error": "In our tests on 61 crystals, our DFT code and VASP agreed within 0.05 eV on a centre and 1 point on a share nine times in ten, but another choice of orbitals often changes a share by 10 to 60% of itself, and typically moves a centre by 0.1 eV, or by 0.3 for an early metal's d and 0.7 for a metal's p."}, "notes": ["Our DFT code projects the states on free atoms' orbitals, made orthogonal by Löwdin's method, and our own script averages over energy, so counts and shares are approximate.", "A shell's centre is the mean energy of the middle 80% of its filled states, over all its element's atoms, and its marks are the means around their 10% and 90% points. Its count includes its share of the bonds, so a formally empty shell has one too.", "Energies are from the Fermi level, and states are counted down to −12 eV, or −17 for Sb 5s and Sb 5p. A shell may have gaps between its marks, so its centre is a mean and needn't be a level. Weight in a distant band can pull a mark far out, and the centre too.", "Densities of states are of both spins, and are converged to about 5%, except beside narrow peaks and in dips. Those at the Fermi level are averaged over about 0.1 eV, so beside a steep edge they take in its tail.", "The rest of the states lies in shells that aren't named, such as most elements' outer s, or in no orbital, as between the atoms. Most metals' empty p shells aren't projected on, so their neighbours' counts and shares take in part of that weight.", "The empty d shell of Ca is projected on for the shares, and not for the counts.", "The d shell of Ca is wide enough to take in part of the neighbours' states, so its weight at the Fermi level can be too high.", "These states are calculated without spin–orbit coupling, which would split Ir 5d and Sb 5p."], "structure": {"cell": {"a": 4.428, "c": 10.242}, "sites": [["Ca", "2g", 0, 0.5, 0.2424], ["Ni", "1a", 0, 0, 0], ["Ni", "2g", 0, 0.5, 0.6232], ["Ir", "1b", 0.5, 0.5, 0], ["Sb", "1c", 0.5, 0.5, 0.5], ["Sb", "1d", 0, 0, 0.5], ["Sb", "2g", 0, 0.5, 0.8651]], "relaxed_in": "r²SCAN", "starting_structure": "a calculated one from the Alexandria database"}, "values": {"filled_shells": {"Ni 3d": {"electrons_per_atom": 9.0, "centre_eV": -1.98, "lower_mark_eV": -3.5, "upper_mark_eV": -0.9}, "Ir 5d": {"electrons_per_atom": 8.3, "centre_eV": -2.85, "lower_mark_eV": -4.9, "upper_mark_eV": -1.0}, "Sb 5s": {"electrons_per_atom": 1.7, "centre_eV": -10.14, "lower_mark_eV": -11.9, "upper_mark_eV": -4.7}, "Sb 5p": {"electrons_per_atom": 3.8, "centre_eV": -3.95, "lower_mark_eV": -6.4, "upper_mark_eV": -1.0}}, "states_at_the_fermi_level_per_eV_per_atom": 0.64, "mean_states_per_eV_per_atom_in_ranges_from_the_fermi_level": {"−1.5 to 0 eV": 0.73, "−0.3 to 0 eV": 0.62, "0 to 0.3 eV": 0.52, "0 to 1.5 eV": 0.4}, "shares_at_the_fermi_level_percent": {"Ni 3d": 32, "Sb 5p": 26, "Ir 5d": 18, "Ca 3d": 11, "Sb 5s": 5, "the rest": 8}, "states_at_the_fermi_level_per_eV_per_atom_of_its_element": {"Ca 3d": 0.35, "Ni 3d": 0.69, "Ir 5d": 1.11, "Sb 5s": 0.072, "Sb 5p": 0.41}}, "ground_state": {"method": "r²SCAN", "program": "our DFT code", "energy_above_hull_meV_per_atom": 57, "magnetic_order": "none"}, "notes_on_the_results": {"notes": ["Within 1.5 eV of the Fermi level the density of states, per eV and atom and averaged over about 0.1 eV, is highest (1.86) at the lower end of that range. Within 1.5 eV of the Fermi level it is lowest (0.26) at the upper end of that range."]}, "run_times": {"this_property": ["Our DFT code, r²SCAN single point with density of states, 2 runs (10 atoms, 256 k-points, 1,575-point k-mesh for the density of states): 35 to 39 s each on 16 vCPUs (AMD EPYC).", "Of these, the runs added for the analysis of the shells (methods run: r²SCAN) used 9.3 vCPU-minutes.", "Of these, the runs added for the analysis of the Fermi level (methods run: r²SCAN) used 10 vCPU-minutes.", "A calculation may also rest on runs that weren't added for it."]}}